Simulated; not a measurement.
{"formula": "BaRhBiSb", "space_group": "P4/nmm", "property": "Mössbauer parameters", "of": {"nucleus": "121Sb"}, "method": {"name": "r²SCAN+rVV10", "program": "dft", "known_error": "In our tests its isomer shifts missed 16 measured ones by 0.5 mm/s on average, and its quadrupole couplings missed 83 measured ones of various elements, three of them Sb's, by 10% in the median."}, "notes": ["The parameters are for atoms at rest. Velocities are for the γ ray of 37.13 keV. The coupling is eQVzz, for the ground level's tabulated quadrupole moment Q of −543 mb (Stone, IAEA, INDC(NDS)-0833, 2021).", "The hyperfine field rests on the calculated magnetic order, leaves out its orbital and dipolar parts, and isn't given as a value. At Sb in Pd₂MnSb it was 15% too large (Phys. Rev. C 13, OSTI 7362589).", "The isomer shift is against InSb, from the density at the nucleus by a straight line that is fitted to the measured shifts of 16 sites. In our tests that line put InSb itself at +0.47 mm/s, and not at zero. How well it ranks similar crystals hasn't been tested.", "Spin–orbit coupling is left out, which can move the gradients at and beside Bi and Sb. In our tests it moved some heavy elements' by next to nothing, and Bi's in Bi₂Se₃ by over half.", "The gradients are those of the magnetic state, whose order, uneven filling of the orbitals or slight distortion can give a site a gradient or an asymmetry that the structure's symmetry forbids."], "caution": "The crystal's structure or ground state is in some doubt; see the notes after the results.", "structure": {"origin_choice": 2, "cell": {"a": 4.519, "c": 11.642}, "sites": [["Ba", "2c", 0.25, 0.25, 0.2527], ["Rh", "2a", 0.75, 0.25, 0], ["Bi", "2b", 0.75, 0.25, 0.5], ["Sb", "2c", 0.25, 0.25, 0.8866]], "relaxed_in": "r²SCAN+rVV10", "starting_structure": "a calculated one from the Alexandria database"}, "values": {"sites": {"Sb": {"isomer_shift_mm_per_s": 1.06, "quadrupole_coupling_mm_per_s": 1.0, "Vzz_1e21_V_per_m2": -2.27, "asymmetry": 0, "Vzz_axis": "along c", "contact_hyperfine_field_T": null}}}, "ground_state": {"method": "r²SCAN+rVV10", "program": "dft", "energy_above_hull_meV_per_atom": 58, "magnetic_order": "ferromagnetic", "kind_of_order_is_decided_in_this_method": false}, "notes_on_the_results": {"notes": ["At Sb the calculation gives a contact hyperfine field of +1.8 T, counted as positive along the crystal's net spin moment.", "By Löwdin's projections, Sb's valence shell holds 1.53 s and 3.44 p electrons, of which the p orbital along the axis of Vzz holds 1.17 electrons, and the two across it 1.13 each on average. These counts move charge from anions to cations, so they compare only between sites with like neighbours, and to about 0.03 electron. In our tests an imbalance of under 0.2 electron followed the gradient poorly. In a few test crystals an s electron was worth about −19 mm/s of shift, and a p electron +1.", "The remaining notes are on the crystal's structure and ground state.", "The magnetic order is undecided, since the lowest states are too close to rank with confidence. DFT often gives a metal weak moments that the real one lacks, so this one's may not be real."]}, "run_times": {"this_property": ["r²SCAN+rVV10 single point with electric field gradients, 2 runs (8 atoms, spin-polarised): 48 s (784 k-points) and 2.0 min (1,620 k-points) on 16 vCPUs (Intel Xeon).", "r²SCAN+rVV10 single point (8 atoms, 512 k-points, spin-polarised): 59 s on 16 vCPUs (Intel Xeon).", "Together these used 61 vCPU-minutes."]}}